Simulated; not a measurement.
{"formula": "Li3Al2", "space_group": "R-3m", "property": "relaxed structure and ground state", "method": {"name": "rVV10", "program": "VASP 6.6.1", "in_general": "The crystal is relaxed with density functional theory in VASP, a plane-wave PAW code, using rVV10, a nonlocal van der Waals functional, with spin. DFT starts from a learned potential's guess (PET-MAD or PET-OMat) where that lies near the starting structure, and from the starting structure too where the guess goes far. A few collinear magnetic orders are tried wherever a moment survives, and the relaxation keeps the starting symmetry unless such an order lowers it. All this is at 0 K, for perfectly ordered crystals, without zero-point energy, spin–orbit coupling or a Hubbard U. VASP gives the energies, forces and stresses, and our own optimiser moves the atoms and the cell, with the stress corrected for the finite cutoff."}, "values": {"volume_Å3_per_atom": 15.99, "density_g_per_cm3": 1.55, "formation_energy_eV_per_atom": -0.186, "band_gap_eV": 0.0, "magnetic_order": "none"}, "structure": {"cell": {"a": 4.449, "c": 13.991}, "sites": [["Li", "3a", 0, 0, 0], ["Li", "6c", 0, 0, 0.4028], ["Al", "6c", 0, 0, 0.1983]], "relaxed_in": "rVV10", "starting_structure": "a calculated one from the Materials Project", "before_relaxation": {"space_group": "R-3m", "cell": {"a": 4.434, "c": 14.119}, "sites": [["Li", "3a", 0, 0, 0], ["Li", "6c", 0, 0, 0.4022], ["Al", "6c", 0, 0, 0.1964]]}}, "notes_on_the_results": {"notes": ["Relaxed Li₃Al₂: space group R-3m, 5 atoms in the primitive cell, 15.99 Å³ per atom, 1.55 g/cm³", "Neighbours: Li1 has 6 Li at 2.75 Å and 8 Al (2 at 2.77 and 6 at 3.19 Å). Li2 has 7 Li (1 at 2.72, 3 at 2.75 and 3 at 3.22 Å) and 7 Al (3 at 2.73, 1 at 2.86 and 3 at 3.14 Å). Al has 3 Al at 2.72 Å and 11 Li at 2.73 to 3.19 Å.", "Formation energy: −0.186 eV per atom, from bcc Li (space group Im-3m) and fcc Al (space group Fm-3m).", "Magnetism: no moments survive from a start with parallel spins.", "Band gap (rVV10): none, so it is a metal. The density of states at the Fermi level, averaged over about 0.1 eV, is 0.20 per eV per atom."]}, "run_times": {"this_calculation": ["VASP, rVV10 single point, 2 runs (5 atoms): 16 s (4×4×4 k-mesh, spin-polarised, light settings) and 22 s (675 k-points) on 16 vCPUs (AMD EPYC).", "The learned potential PET-OMat, finite-difference Hessian to precondition DFT's relaxation, 2 runs (5 atoms): 9 s each on 4 vCPUs (AMD EPYC).", "VASP, rVV10 relaxation, 2 runs (5 atoms): 42 s (675 k-points, 3 steps) and 51 s (245 k-points, 5 steps) on 16 vCPUs (AMD EPYC).", "VASP, rVV10 single point with band energies (5 atoms, 675 k-points, bands at 165 k-points): 32 s on 16 vCPUs (AMD EPYC).", "Together these used 45 vCPU-minutes."]}}